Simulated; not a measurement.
{"formula": "Rb2W2O7", "space_group": "P2_1/c", "property": "orbital make-up of the electronic states", "method": {"name": "r²SCAN, with Löwdin's projections of the states", "program": "our DFT code", "known_error": "In our tests on 61 crystals, our DFT code and VASP agreed within 0.05 eV on a centre and 1 point on a share nine times in ten, but another choice of orbitals often changes a share by 10 to 60% of itself, and typically moves a centre by 0.1 eV, or by 0.3 for an early metal's d and 0.7 for a metal's p."}, "notes": ["Our DFT code projects the states on free atoms' orbitals, made orthogonal by Löwdin's method, and our own script averages over energy, so counts and shares are approximate.", "A shell's centre is the mean energy of the middle 80% of its filled states, over all its element's atoms, and its marks are the means around their 10% and 90% points. Its count includes its share of the bonds, so a formally empty shell has one too.", "What a shell has below the lowest energy that is counted, as in the 2s bands of N, O and F, is left out, so its count can be short.", "Energies are from the valence-band top, and states are counted down to −12 eV, or −17 for Rb 4p. A shell may have gaps between its marks, so its centre is a mean and needn't be a level. Weight in a distant band can pull a mark far out, and the centre too.", "The shares of the highest filled and the lowest empty state are means over any states that are degenerate with them. Those within 0.3 eV can differ, since a flatter band nearby can outweigh that state.", "The rest of the states lies in shells that aren't named, such as most elements' outer s, or in no orbital, as between the atoms. Most metals' empty p shells aren't projected on, so their neighbours' counts and shares take in part of that weight.", "These states are calculated without spin–orbit coupling, which would split Rb 4p and W 5d.", "The remaining notes are on the crystal's structure and ground state.", "The gap in r²SCAN is typically 20 to 30% too narrow, by our tests."], "caution": "The crystal's structure or ground state is in some doubt; see the notes after the results.", "values": {"filled_shells": {"Rb 4p": {"electrons_per_atom": 6.0, "centre_eV": -8.77, "lower_mark_eV": -9.0, "upper_mark_eV": -8.4}, "W 5d": {"electrons_per_atom": 3.1, "centre_eV": -4.09, "lower_mark_eV": -5.7, "upper_mark_eV": -2.6}, "O 2p": {"electrons_per_atom": 4.9, "centre_eV": -2.35, "lower_mark_eV": -5.0, "upper_mark_eV": -0.6}}, "shares_within_0.3_eV_of_the_valence_band_top_percent": {"O 2p": 99, "the rest": 1}, "shares_within_0.3_eV_of_the_conduction_band_bottom_percent": {"W 5d": 70, "O 2p": 26, "the rest": 3}, "shares_of_the_highest_filled_state_percent": {"O 2p": 99, "the rest": 1}, "shares_of_the_lowest_empty_state_percent": {"W 5d": 71, "O 2p": 26, "the rest": 3}}, "structure": {"cell": {"a": 3.955, "b": 14.24, "c": 6.049, "beta": 90.43}, "sites": [["Rb", "4e", 0.4874, 0.172, 0.1717], ["W", "4e", 0.0575, 0.5622, 0.7837], ["O", "2a", 0, 0, 0], ["O", "4e", 0.006, 0.5779, 0.0871], ["O", "4e", 0.0054, 0.6794, 0.6948], ["O", "4e", 0.491, 0.0532, 0.7236]], "relaxed_in": "r²SCAN", "starting_structure": "a calculated one from the Materials Project"}, "ground_state": {"method": "r²SCAN", "program": "our DFT code", "energy_above_hull_meV_per_atom": 0, "magnetic_order": "none"}, "notes_on_the_results": {"notes": ["The highest energy at which Rb 4p holds most of the states is −8.44 eV, and the next band begins 2.15 eV above that.", "The remaining notes are on the crystal's structure and ground state.", "Learned potentials relaxed some other structures of this formula and put them higher, and DFT didn't calculate them, so one may still be lower."]}, "run_times": {"this_property": ["Our DFT code, r²SCAN single point with density of states (22 atoms, 84 k-points, 504-point k-mesh for the density of states): 63 s on 16 vCPUs (AMD EPYC)."]}}